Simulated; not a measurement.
{"formula": "Li4GeO4", "space_group": "Cmcm", "property": "point defect", "of": {"defect": "Ge on Li's site", "site": ["Li", "8e", 0.1612, 0, 0]}, "method": {"name": "r²SCAN supercell at one k-point, searched from several starting structures in PBEsol, corrected for its size, and set against HSE06's band edges", "program": "VASP 6.6.1, with our DFT code for the band edges and the permittivity, and pydefect 0.10.1 for the correction"}, "notes": ["The remaining notes are on the crystal's structure and ground state.", "The gap in r²SCAN is typically 20 to 30% too narrow, by our tests."], "caution": "Some of these results are doubtful; see the notes after them.", "structure": {"cell": {"a": 7.754, "b": 7.307, "c": 6.038}, "sites": [["Li", "8e", 0.1612, 0, 0], ["Li", "8g", 0.1474, 0.2721, 0.25], ["Ge", "4c", 0, 0.6601, 0.25], ["O", "8f", 0, 0.2042, 0.5067], ["O", "8g", 0.1951, 0.5366, 0.25]], "relaxed_in": "r²SCAN", "starting_structure": "a measured one from the Crystallography Open Database"}, "values": {"host_band_gap_eV": 6.19, "stable_charges": [3, 1, 0, -1], "further_charges_may_be_stable": true, "transition_levels": [{"charges": "+3/+1", "above_valence_band_eV": 2.46, "below_conduction_band_eV": 3.74}, {"charges": "+1/0", "above_valence_band_eV": 4.92, "below_conduction_band_eV": 1.28}, {"charges": "0/-1", "above_valence_band_eV": 5.12, "below_conduction_band_eV": 1.07}], "formation_energy_with_fermi_level_at_valence_band_top_eV": {"+3": -5.29, "+2": -2.69, "+1": -0.38, "0": 4.53, "-1": 9.65}, "formation_energy_with_fermi_level_in_mid_gap_eV": 2.71, "growth_for_these_energies": {"favours_the_defect": "most", "chemical_potentials_from_elements_at_0_K_eV": {"Ge": 0.0, "Li": -1.73}, "in_equilibrium_with": ["elemental Ge", "solid Li₂GeO₃ from the Materials Project"]}, "opposite_growth": {"chemical_potentials_from_elements_at_0_K_eV": {"Ge": -5.24, "Li": -2.42}, "in_equilibrium_with": ["O₂ gas at 1000 K and 1 bar", "solid Li₂O from the Materials Project"], "adds_to_formation_energy_eV": 4.55}, "unpaired_electrons": {"+3": 0, "+1": 0, "0": 1, "-1": 0}, "capture_of_a_carrier": {"charge_before": 3, "captures": "electron", "zero_phonon_line_eV": 3.59, "relaxation_energy_eV": 1.33, "mean_phonon_energy_meV": 56, "huang_rhys_factor": 23.9, "classical_barrier_to_nonradiative_capture_eV": 0.96, "emission_peak_if_radiative_eV": 2.26, "emission_width_at_300_K_eV": 0.72}}, "ground_state": {"method": "r²SCAN", "program": "our DFT code", "energy_above_hull_meV_per_atom": 0, "magnetic_order": "none"}, "notes_on_the_results": {"notes": ["Charges from +3 to −1 were calculated, in a supercell of 72 atoms whose images lie 9.5 Å apart. There, at one mean-value k-point, away from Γ, VASP relaxed 20 defect structures with PBEsol, and then, with r²SCAN, the best at each charge that the defect held. A relaxation stops, often at its first step in the second functional, once it is predicted to gain under 4 meV more in the first or 8 meV in the second, and that gain is counted. One that runs out of steps may have up to 50 meV left. The size correction (after Kumagai and Oba) uses a static permittivity of 6.5 to 7.4 by axis. Of two sites it is on the one that is lowest at a charge of +3, by 0.44 eV in PBEsol. Its other charges were started only there, and on another site its levels may differ.", "Aligned by the mean electrostatic potential, HSE06's valence-band top lies 0.83 eV below r²SCAN's, and its conduction-band bottom 0.31 eV above r²SCAN's, whose gap is 5.05 eV with the supercell's settings. Unless it is said below, a deep level stays put while those edges move, so its depth changes by that edge's shift.", "The level (+3/+1) takes more than one electron at once (negative U), and there the charge +2 lies 0.15 eV higher.", "At a charge of +3, it has 4 O at 1.79 Å, where Li had 4 O at 1.90 to 1.95 Å. At a charge of +1, it has 3 O at 1.90 to 1.95 Å, where Li had 4 O at 1.90 to 1.95 Å (of which 1 O is now 2.58 Å away), and lies 0.3 Å off the site, and one O atom has moved 0.7 Å away from the defect's site. At a charge of 0, with one unpaired electron and 52% of the atoms' spin on one Ge, it has 2 O at 1.94 to 1.98 Å, where Li had 4 O at 1.90 to 1.95 Å (of which 2 O are now 2.58 to 2.71 Å away), and lies 0.4 Å off the site. At a charge of −1, it has 3 O at 1.75 to 2.01 Å, where Li had 4 O at 1.90 to 1.95 Å (of which 1 O is now 2.47 Å away), and lies 0.7 Å off the site, and one O atom has moved 0.9 Å towards the defect's site.", "At a charge of +3 the defect can capture an electron from the conduction-band bottom, which frees 3.59 eV. The atoms then move, by 3.0 amu^½ Å in mass-weighted distance, and give 1.33 eV to phonons, so the emission peaks at 2.26 eV. Of that relaxation, 0.48 eV is the correction for the cell's size, mostly for the ions' polarisation beyond it. The motion and its forces are only those within the cell. By the forces that set off that motion, the phonons' mean energy is 56 meV, and so the Huang–Rhys factor is 24. That makes the band 0.64 eV wide at half its height in the cold, and 0.72 eV at 300 K. The two states' parabolas cross 0.96 eV up, which is the classical barrier to capture without light. Any error in HSE06's gap passes into these energies. This capture is at the level (+3/+2), 2.60 eV above the valence-band top and 3.59 eV below the conduction-band bottom. That isn't among the levels above, since the state at a charge of +2 misses being stable by 0.15 eV where it comes nearest. In that state, with one unpaired electron and 73% of the atoms' spin on one Ge and two O, it has 4 O at 1.86 to 1.99 Å, where Li had 4 O at 1.90 to 1.95 Å. Stiff modes rule the phonons' mean energy, so the Huang–Rhys factor is a lower bound. The electron is taken from its band's edge, though by this method it first traps itself in this crystal, by 0.39 eV, which would lower the zero-phonon line by as much. In our tests in GaN, this method's emission peaks were 0.15 to 0.9 eV too low.", "A separate search, for the crystal's doping limits, found this defect lower, with a formation energy at the valence-band top of −0.58 eV at a charge of +1, though perhaps on another site. So a stable charge or a level may be missing or wrong here.", "O₂ is taken as no richer than at 1000 K and 1 bar, and all else is at 0 K. With the Fermi level less than 1.76 eV above the valence-band top its energy is below zero, so it would form until it had pushed the Fermi level back.", "The size correction reaches 3.5 eV, so the energy at a charge of +3 and +2 is less sure. The charge 0 is stable by only 0.10 eV, which is within this method's error, so it may not be stable at all. Only the nearest neighbours are listed, so longer bonds may be left out. HSE06 often makes so wide a gap too narrow, by a few tenths of an eV or, in the widest, by over 2 eV, so levels may lie further from one edge or both than is given, and one just inside the true gap may be missed. The edges' error also passes into the formation energies of charged states, and of those with a shallow or localised carrier.", "The remaining notes are on the crystal's structure and ground state.", "Learned potentials relaxed some other structures of this formula and put them higher, and DFT didn't calculate them, so one may still be lower."], "on_the_method": {"known_error": "This sort of defect wasn't checked systematically, but donors' levels deeper than 0.1 eV were 0.4 eV from measured ones on average, and anion vacancies' 0.6 eV; formation energies were 0.5 eV off for Schottky and Frenkel pairs, nearly all in halides, and a like calculation of neutral oxygen vacancies was 0.8 eV off."}}, "run_times": {"this_property": ["Our DFT code, r²SCAN single point (18 atoms, 60 k-points): 8 s on 4 vCPUs (Intel Xeon 6975P-C).", "Our DFT code, HSE06 single point (18 atoms, 32 k-points): 9 s on 16 vCPUs (AMD EPYC 9R45).", "Our DFT code, r²SCAN single point with band energies (18 atoms, 108 k-points, bands at 4 k-points): 9 s on 4 vCPUs (Intel Xeon 6975P-C).", "Our DFT code, r²SCAN DFPT Γ-point phonons, permittivity and Born charges with their ground state (18 atoms, 60 k-points, further k-points of its own for the field's response): 24 s on 16 vCPUs (AMD EPYC).", "pydefect, finite-size charge corrections, 23 runs: 2 to 4 s each on 4 vCPUs, summing to 64 s.", "Its runs, timed or not, include those on the perfect crystal, and any on an element, but not those behind its hull of competing phases."]}}